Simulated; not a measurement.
{"formula": "Mn2Fe3V(PO4)6", "space_group": "R3", "property": "electric field gradients and quadrupole couplings", "method": {"name": "r²SCAN+U (U = 1.7 eV on Mn, 2.5 eV on Fe and 1 eV on V)", "program": "dft", "known_error": "In our tests on 74 crystals, none a known magnet or with a U, 83 quadrupole couplings lay typically 10% from the measured ones, but small ones can be far off, and in four salts with nearly degenerate d orbitals Fe's Mössbauer splittings were mostly 1.6 to 3 times too large."}, "notes": ["The gradients are for atoms at rest. Vzz is the tensor's principal value of largest size. A coupling is the size of eQVzz/h, for the isotope's tabulated quadrupole moment Q (Stone, IAEA, INDC(NDS)-0833, 2021). A site's number counts its element's sites in the structure's order.", "The gradients are those of the magnetic state, whose order, uneven filling of the orbitals or slight distortion can give a site a gradient or an asymmetry that the structure's symmetry forbids. Where it makes a site's atoms differ, the largest is given. An NQR line leaves out the hyperfine field of that order, which would split it.", "The remaining notes are on the crystal's structure and ground state.", "In our tests on oxides, the gap in r²SCAN with a U missed measured ones by 0.5 eV on average, and was about as often too wide as too narrow.", "r²SCAN+U can choose the wrong magnetic order, or give one to a crystal that really has none."], "structure": {"cell": {"a": 8.555, "c": 20.865}, "sites": [["Mn", "3a", 0, 0, -0.0008], ["Mn", "3a", 0, 0, 0.4996], ["Fe", "3a", 0, 0, 0.144], ["Fe", "3a", 0, 0, 0.3528], ["Fe", "3a", 0, 0, 0.6418], ["V", "3a", 0, 0, 0.8515], ["P", "9b", 0.0411, 0.6706, 0.9141], ["P", "9b", 0.0409, 0.3727, 0.4135], ["O", "9b", 0.0074, 0.1834, 0.8071], ["O", "9b", 0.0116, 0.8379, 0.9157], ["O", "9b", 0.0285, 0.1903, 0.424], ["O", "9b", 0.1427, 0.6771, 0.8541], ["O", "9b", 0.1427, 0.6836, 0.9755], ["O", "9b", 0.1436, 0.4677, 0.3542], ["O", "9b", 0.1644, 0.6839, 0.2428], ["O", "9b", 0.167, 0.4793, 0.743]], "relaxed_in": "r²SCAN+U (U = 1.7 eV on Mn, 2.5 eV on Fe and 1 eV on V)", "starting_structure": "a calculated one from the Materials Project"}, "values": {"sites": {"Mn1": {"Vzz_1e21_V_per_m2": -4.12, "asymmetry": 0.0, "isotope": "55Mn", "quadrupole_coupling_size_MHz": 32.9, "highest_NQR_line_MHz": 9.87}, "Mn2": {"Vzz_1e21_V_per_m2": -3.29, "asymmetry": 0.0, "isotope": "55Mn", "quadrupole_coupling_size_MHz": 26.3, "highest_NQR_line_MHz": 7.88}, "Fe1": {"Vzz_1e21_V_per_m2": 1.8, "asymmetry": 0.0}, "Fe2": {"Vzz_1e21_V_per_m2": 1.45, "asymmetry": 0.0}, "Fe3": {"Vzz_1e21_V_per_m2": 1.36, "asymmetry": 0.0}, "V": {"Vzz_1e21_V_per_m2": 0.54, "asymmetry": 0.0, "Vzz_axis": "along c", "isotope": "51V", "quadrupole_coupling_size_MHz": 0.684, "highest_NQR_line_MHz": 0.147}, "P1": {"Vzz_1e21_V_per_m2": 2.14, "asymmetry": 0.19}, "P2": {"Vzz_1e21_V_per_m2": 4.4, "asymmetry": 0.25}, "O1": {"Vzz_1e21_V_per_m2": 9.83, "asymmetry": 0.09, "isotope": "17O", "quadrupole_coupling_size_MHz": 6.08, "highest_NQR_line_MHz": 1.82}, "O2": {"Vzz_1e21_V_per_m2": 9.39, "asymmetry": 0.69, "isotope": "17O", "quadrupole_coupling_size_MHz": 5.81, "highest_NQR_line_MHz": 1.62}, "O3": {"Vzz_1e21_V_per_m2": 9.17, "asymmetry": 0.7, "isotope": "17O", "quadrupole_coupling_size_MHz": 5.68, "highest_NQR_line_MHz": 1.58}, "O4": {"Vzz_1e21_V_per_m2": 9.77, "asymmetry": 0.09, "isotope": "17O", "quadrupole_coupling_size_MHz": 6.05, "highest_NQR_line_MHz": 1.81}, "O5": {"Vzz_1e21_V_per_m2": 10.3, "asymmetry": 0.16, "isotope": "17O", "quadrupole_coupling_size_MHz": 6.38, "highest_NQR_line_MHz": 1.91}, "O6": {"Vzz_1e21_V_per_m2": 9.82, "asymmetry": 0.27, "isotope": "17O", "quadrupole_coupling_size_MHz": 6.08, "highest_NQR_line_MHz": 1.8}, "O7": {"Vzz_1e21_V_per_m2": 9.49, "asymmetry": 0.51, "isotope": "17O", "quadrupole_coupling_size_MHz": 5.87, "highest_NQR_line_MHz": 1.68}, "O8": {"Vzz_1e21_V_per_m2": 9.57, "asymmetry": 0.63, "isotope": "17O", "quadrupole_coupling_size_MHz": 5.93, "highest_NQR_line_MHz": 1.67}}}, "ground_state": {"method": "r²SCAN+U", "program": "dft", "energy_above_hull_meV_per_atom": 18, "magnetic_order": "ferrimagnetic"}, "notes_on_the_results": {"notes": ["By Löwdin's projections, V's d orbitals hold 3.05 electrons, and dxy + dx²−y² − (dxz + dyz)/2 − dz² is +0.06, with z along the axis of Vzz. These counts move charge from anions to cations, so they compare only between sites with like neighbours, and to about 0.03 electron. A positive imbalance makes Vzz more positive, but uneven p orbitals, which aren't counted, often outweigh it."]}, "run_times": {"this_property": ["r²SCAN+U single point with electric field gradients (36 atoms, 98 k-points, spin-polarised): 70 s on 16 vCPUs (AMD EPYC).", "r²SCAN+U single point (36 atoms, 98 k-points, spin-polarised): 79 s on 16 vCPUs (AMD EPYC).", "Together these used 40 vCPU-minutes."]}}